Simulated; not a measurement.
{"formula": "Rh3PdGa2", "space_group": "Pmc2_1", "property": "relaxed structure and formation energy", "method": {"name": "r²SCAN", "program": "dft", "known_error": "On alloys and other crystals with few anions or none in our tests, it missed measured formation enthalpies by 0.05 eV per atom and volumes by 1.5% on average. Its competing phases and elements may have used any of our builds. Put on one zero, their energies agreed within 0.13 meV per atom in nine of ten, but about one magnetic run in fifty ended in another state."}, "notes": ["A learned potential took the relaxation's first steps, and DFT finished it. No distortion of lower symmetry was looked for, except any that an order of spins or orbitals brings, so the crystal may be unstable against one.", "The hull is built from a list of measured and predicted phases of these elements, in the same method. Most of those were relaxed by a learned potential and then loosely by DFT, which in a few left the potential's cell as it was.", "In our tests the cohesive energies of 22 transition metals missed by 0.4 eV per atom on average, and a compound carries its elements' errors in proportion.", "The states at the Fermi level are averaged over about 0.1 eV.", "A label such as Rh1 counts that element's sites, in the structure's order.", "The formation energy is relative to fcc Rh, fcc Pd (ferromagnetic in r²SCAN, unlike the real metal; the moments lower that metal by about 10 meV per Pd atom) and α-Ga.", "Our list of phases has no other structure of this formula, so none was compared."], "structure": {"cell": {"a": 4.125, "b": 7.654, "c": 5.293}, "sites": [["Rh", "2a", 0, 0.0286, 0], ["Rh", "2a", 0, 0.3183, 0.3558], ["Rh", "2b", 0.5, 0.18, 0.7046], ["Pd", "2b", 0.5, 0.4687, 0.0643], ["Ga", "2a", 0, 0.3456, 0.8356], ["Ga", "2b", 0.5, 0.1472, 0.2278]], "relaxed_in": "r²SCAN", "before_relaxation": {"source": "a calculated one from the Alexandria database", "space_group": "Pmc2_1", "cell": {"a": 4.168, "b": 7.733, "c": 5.349}, "sites": [["Rh", "2a", 0, 0.0283, 0], ["Rh", "2a", 0, 0.318, 0.3539], ["Rh", "2b", 0.5, 0.1804, 0.704], ["Pd", "2b", 0.5, 0.4698, 0.0627], ["Ga", "2a", 0, 0.3461, 0.834], ["Ga", "2b", 0.5, 0.1475, 0.227]]}}, "values": {"formation_energy_eV_per_atom": -0.516, "energy_above_hull_meV_per_atom": 10, "cohesive_energy_eV_per_atom": 4.87, "band_gap_eV": 0.0, "states_at_fermi_level_per_eV_per_atom": 0.65, "unenhanced_sommerfeld_coefficient_mJ_per_K2_per_mol_of_atoms": 1.53, "density_g_per_cm3": 11.02, "volume_Å3_per_atom": 13.92, "magnetic_order": "none", "dimensions_of_bonding": 3, "is_polar": true, "nearest_neighbours_Å": {"Rh–Ga": 2.51, "Pd–Ga": 2.57}, "neighbours": {"Rh1": "5 Ga (2 at 2.56, 1 at 2.58 and 2 at 2.85 Å) and 8 Rh at 2.68 to 2.91 Å", "Rh2": "5 Ga at 2.54 to 2.76 Å, 4 Rh (1 at 2.76, 1 at 2.91 and 2 at 2.96 Å) and 4 Pd (2 at 2.82 and 2 at 2.85 Å)", "Rh3": "5 Ga at 2.51 to 2.78 Å, 2 Pd at 2.79 and 2.92 Å and 6 Rh (2 at 2.82, 2 at 2.84 and 2 at 2.96 Å)", "Pd": "5 Ga (2 at 2.57, 1 at 2.61 and 2 at 2.89 Å), 2 Pd at 2.69 Å and 6 Rh at 2.79 to 2.92 Å", "Ga1": "6 Rh at 2.52 to 2.76 Å and 4 Pd (2 at 2.57 and 2 at 2.89 Å)", "Ga2": "9 Rh at 2.51 to 2.85 Å and 1 Pd at 2.61 Å"}, "shortest_distances_of_other_pairs_Å": {"Ga–Ga": 3.3}, "lowest_mixture_of_other_formulas": [{"formula": "Rh2Ga", "space_group": "Pnma", "share_of_atoms": 0.75, "formation_energy_eV_per_atom": -0.487, "structure_is_from": "Alexandria"}, {"formula": "Pd2Ga", "space_group": "Pnma", "share_of_atoms": 0.25, "formation_energy_eV_per_atom": -0.645, "structure_is_from": "the Materials Project"}], "energy_above_that_mixture_meV_per_atom": 10}, "notes_on_the_results": {"notes": ["The relaxed crystal is itself among the listed phases, one from Alexandria.", "No lower state came from starting with parallel or opposed spins."]}, "run_times": {"relaxation_and_ground_state": ["The learned potential PET-MAD, first guess at the structure, which DFT may not use (12 atoms): 10 s on 4 vCPUs (Intel Xeon).", "r²SCAN single point, 9 runs (12 atoms): from 23 s (210 k-points, light settings) to 57 s (504 k-points) on 4 vCPUs (AMD EPYC), summing to 6.0 min.", "r²SCAN single point, 3 runs (12 atoms, 210 k-points, spin-polarised, light settings): 11 to 15 s each on 16 vCPUs (AMD EPYC), summing to 41 s.", "r²SCAN relaxation (12 atoms, 240 k-points, 7 steps): 21 s on 16 vCPUs (AMD EPYC).", "r²SCAN single point with band energies (12 atoms, 280 k-points, bands at 240 k-points): 26 s on 16 vCPUs (AMD EPYC).", "Together these used 48 vCPU-minutes."]}}